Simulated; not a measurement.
{"formula": "Mn3O4", "space_group": "I4_1/amd", "property": "the gap in a hybrid made for molecules, with unscreened exchange at long range", "method": {"name": "a long-range corrected hybrid, starting from the crystal as relaxed in r²SCAN+U (U = 1.7 eV on Mn)", "program": "dft", "settings": {"hybrid": "CAM-B3LYP"}, "run_in": "CAM-B3LYP", "as_run": ["The DFT code calculated the crystal as relaxed in r²SCAN+U, with no atom moved and in its magnetic order, in CAM-B3LYP, which has 19% exact exchange at short range and 65% at long range, with parameters fitted to molecules."], "in_general": "CAM-B3LYP (Yanai et al., 2004) and LC-ωPBE (Vydrov and Scuseria, 2006) lack a crystal's screening. Spin–orbit coupling and zero-point motion are left out. Allowing for those, in our tests CAM-B3LYP's gaps were 1 to 3 eV too wide in semiconductors and main-group oxides, and LC-ωPBE's 4 to 5, reaching 5 and 7 with partly filled d shells. CAM-B3LYP was within about 1 eV in alkali halides and alkaline-earth fluorides. The DFT code gives the levels and the moments. Our own scripts find the band edges, taking levels between the k-mesh's points from a like hybrid of shorter range."}, "notes": ["The DFT code calculated the crystal as relaxed in r²SCAN+U, with no atom moved and in its magnetic order, in CAM-B3LYP, which has 19% exact exchange at short range and 65% at long range, with parameters fitted to molecules."], "values": {"band_gap_by_CAM-B3LYP_in_eV": 6.0}, "structure": {"origin_choice": 2, "cell": {"a": 5.78, "c": 9.48}, "sites": [["Mn", "4a", 0, 0.75, 0.125], ["Mn", "8d", 0, 0, 0.5], ["O", "16h", 0, 0.0277, 0.258]], "relaxed_in": "r²SCAN+U (U = 1.7 eV on Mn)", "starting_structure": "a measured one from the Crystallography Open Database"}, "notes_on_the_results": {"notes": ["Band gap (CAM-B3LYP): 6.00 eV, indirect, from a point near k = (0.38, 0.34, 0.49) to the zone-boundary point k = (0.5, 0.5, 0). The least direct gap is 6.04 eV, at a point near k = (0.5, 0.5, 0.36). r²SCAN+U's own gap is 1.44 eV, from a point near k = (0.38, 0.34, 0.49) to a point near k = (0.5, 0.5, 0.36), and its least direct gap is 1.47 eV. Here k is in the reciprocal axes of the conventional cell.", "Moments in CAM-B3LYP: Mn1 4.06 (4.03 before), Mn2 3.32 (3.35 before) μB, with a net moment of 0.00 μB per formula unit."]}, "run_times": {"this_calculation": ["CAM-B3LYP single point (14 atoms, 4×4×4 k-mesh, spin-polarised): 1.9 min on 16 vCPUs (Intel Xeon).", "The DFT code, double-range-separated hybrid single point with band energies (14 atoms, 4×4×4 k-mesh, bands at 4 k-points, spin-polarised): 9.8 min on 16 vCPUs (Intel Xeon).", "Together these used 3.1 vCPU-hours."]}}